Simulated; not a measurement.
{"formula": "Sc8Ru2Ga", "space_group": "Imm2", "property": "plasma frequency and Fermi velocity", "method": {"name": "r²SCAN", "program": "The DFT code and BoltzTraP2 26.3.1", "known_error": "In our tests on 28 metals, its plasma frequencies missed the measured ones by 13% in the median and were mostly too high, most of all in the magnets Fe and FeSn, at 1.7 and 2.6 times the measured."}, "notes": ["BoltzTraP2 interpolated the bands from 408 irreducible k-points. The sums over the Fermi surface are at 300 K, without spin–orbit coupling. The plasma frequency is Drude's, unscreened. All electrons are taken to have one mean free path λ, which isn't calculated. Correlations that make electrons heavier are left out."], "structure": {"cell": {"a": 4.807, "b": 14.65, "c": 6.443}, "sites": [["Sc", "2a", 0, 0, 0], ["Sc", "2b", 0, 0.5, 0.2155], ["Sc", "4d", 0, 0.166, 0.6317], ["Sc", "4d", 0, 0.2099, 0.0936], ["Sc", "4d", 0, 0.3877, 0.7765], ["Ru", "4d", 0, 0.3301, 0.3976], ["Ga", "2a", 0, 0, 0.4222]], "relaxed_in": "r²SCAN", "starting_structure": "a calculated one from the Alexandria database"}, "values": {"plasma_frequency_eV": 1.64, "rms_fermi_velocity_1e5_m_per_s": 1.74, "resistivity_times_mean_free_path_1e-16_ohm_m2": 34.0, "lowest_plasma_frequency_eV": 1.03, "highest_plasma_frequency_eV": 1.89, "resistivity_times_mean_free_path_along_best_axis_1e-16_ohm_m2": 25.1, "resistivity_times_mean_free_path_along_worst_axis_1e-16_ohm_m2": 74.3}, "ground_state": {"method": "r²SCAN", "program": "dft", "energy_above_hull_meV_per_atom": 28, "magnetic_order": "none"}, "notes_on_the_results": {"notes": ["The plasma frequency is 1.89 eV along a, 1.86 along c and 1.03 along b, with a root mean square of 1.64. On their own k-mesh, these sums have 0.71 states per eV and atom at the Fermi level.", "The resistivity times λ is 25.1 × 10⁻¹⁶ Ω m² along a, 28.7 along c and 74.3 along b, with a harmonic mean of 34.0."]}, "run_times": {"this_property": ["r²SCAN single point with band energies, 5 runs (11 atoms, 192 k-points): from 13 s (bands at 65 k-points) to 38 s (bands at 320 k-points) on 16 vCPUs (AMD EPYC), summing to 2.4 min.", "BoltzTraP2, band interpolation and Boltzmann transport, 3 runs (11 atoms, 6 bands): from 3 s (65 irreducible k-points) to 3 s (408 irreducible k-points) on 4 vCPUs (AMD EPYC), summing to 9 s.", "Together these used 39 vCPU-minutes."]}}